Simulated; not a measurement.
{"formula": "Ba3ZnNb2O9", "space_group": "P-3m1", "property": "point defect", "of": {"defect": "O vacancy", "site": ["O", "6i", 0.1722, 0.8278, 0.6757]}, "method": {"name": "r²SCAN supercell at one k-point, searched from several starting structures in PBEsol, relaxed in VASP, given its energies by single points in our DFT code, corrected for its size, and set against HSE06's band edges", "program": "VASP 6.6.1 for the supercells' structures, with our DFT code for their energies, our DFT code for the band edges and the permittivity, and pydefect 0.10.1 for the correction", "known_error": "Seven anion vacancies' levels were 0.6 eV from measured ones on average; formation energies were 0.5 eV off for Schottky and Frenkel pairs, nearly all in halides, and a like calculation of neutral oxygen vacancies was 0.8 eV off. All those tests but the oxygen vacancies' had VASP's energies for the supercells, and not our DFT code's. The cells weren't relaxed again in our DFT code, which would usually change the energies only slightly. A capture's relaxation and emission peak are more sensitive to that."}, "notes": ["The remaining notes are on the crystal's structure and ground state.", "In a wide-gap oxide of Ti, V, Nb, Ta, Mo or W, the gap in r²SCAN is typically 0 to 15% below the measured edge of absorption, by our tests."], "caution": "Some of these results are doubtful; see the notes after them.", "structure": {"cell": {"a": 5.789, "c": 7.11}, "sites": [["Ba", "1a", 0, 0, 0], ["Ba", "2d", "1/3", "2/3", 0.3352], ["Zn", "1b", 0, 0, 0.5], ["Nb", "2d", "1/3", "2/3", 0.8227], ["O", "3e", 0.5, 0, 0], ["O", "6i", 0.1722, 0.8278, 0.6757]], "relaxed_in": "r²SCAN", "starting_structure": "a calculated one from the Materials Project"}, "values": {"host_band_gap_eV": 4.35, "stable_charges": [2, 1, 0], "further_charges_may_be_stable": true, "transition_levels": [{"charges": "+2/+1", "above_valence_band_eV": 3.74, "below_conduction_band_eV": 0.61, "kind": "electron localised at the defect"}, {"charges": "+1/0", "above_valence_band_eV": 3.79, "below_conduction_band_eV": 0.57}], "formation_energy_with_fermi_level_at_valence_band_top_eV": {"+2": -5.39, "+1": -1.65, "0": 2.14}, "formation_energy_with_fermi_level_in_mid_gap_eV": -1.04, "growth_for_these_energies": {"favours_the_defect": "most", "chemical_potentials_from_elements_at_0_K_eV": {"O": -3.74}, "in_equilibrium_with": ["solid Ba₈ZnNb₆O₂₄ (structure by analogy)", "solid BaZn₁₃ from the Materials Project", "solid Ba₄Nb₂O₉ from the Materials Project"]}, "opposite_growth": {"chemical_potentials_from_elements_at_0_K_eV": {"O": -1.1}, "in_equilibrium_with": ["O₂ gas at 1000 K and 1 bar"], "adds_to_formation_energy_eV": 2.64}, "unpaired_electrons": {"+2": 0, "+1": 1, "0": 0}, "capture_of_a_carrier": {"charge_before": 1, "captures": "hole", "zero_phonon_line_eV": 3.74, "relaxation_energy_eV": null, "mean_phonon_energy_meV": null, "huang_rhys_factor": null, "classical_barrier_to_nonradiative_capture_eV": null, "emission_peak_if_radiative_eV": null, "emission_width_at_300_K_eV": null}}, "ground_state": {"method": "r²SCAN", "program": "our DFT code", "energy_above_hull_meV_per_atom": 0, "magnetic_order": "none"}, "notes_on_the_results": {"notes": ["Charges from +2 to 0 were calculated, in a supercell of 90 atoms whose images lie 10.0 Å apart. There, at one mean-value k-point, away from Γ, VASP relaxed eight defect structures with PBEsol, and then, with r²SCAN, the best at each charge that the defect held. A relaxation stops, often at its first step in the second functional, once it is predicted to gain under 4 meV more in the first or 8 meV in the second, and that gain is counted. One that runs out of steps may have up to 50 meV left. The size correction (after Kumagai and Oba) uses a static permittivity of 36 to 60 by axis. Of two sites it is on the one that is lowest at a charge of +2, by 0.62 eV in PBEsol. Its other charges were started only there, and on another site its levels may differ.", "Aligned by the mean electrostatic potential, HSE06's valence-band top lies 0.75 eV below r²SCAN's, and its conduction-band bottom 0.31 eV above r²SCAN's, whose gap is 3.29 eV with the supercell's settings. Unless it is said below, a deep level stays put while those edges move, so its depth changes by that edge's shift.", "The formation energies and levels are from single points in our DFT code with r²SCAN, at the same k-point, on the structures that VASP relaxed: the perfect cell's and the defect's at charges of +2, +1 and 0, and also as the trapped electron distorts it. The elements' energies are our DFT code's too, as the chemical potentials are. The structures, the spins, the orbitals that decide which states count and the relaxation that follows a capture are VASP's. So are r²SCAN's own gap and band edges above, and the energy by which the perfect crystal traps a carrier, which therefore compares only roughly with the energies here.", "At the level (+2/+1) the electron is localised on a single Nb (one with 5 O neighbours). Its energy is taken from the orbital that it fills, in the distorted cell with that orbital empty, since r²SCAN would spread it out, and moves with the conduction-band bottom from r²SCAN to HSE06.", "At a charge of +2, its nearest Nb (at first 1.92 Å away) moves about 0.25 Å outwards, and its nearest Zn (at first 2.13 Å away) moves about 0.2 Å outwards. At a charge of 0, its nearest Nb (at first 1.92 Å away) moves about 0.05 Å outwards, and its nearest Zn (at first 2.13 Å away) moves about 0.75 Å inwards. At a charge of +1 the defect has the localised electron. 54% of its orbital is on one Nb, with 8% on one O nearby. The Nb's 5 bonds to O, of 1.86 to 2.02 Å, change by between −0.02 and +0.12 Å.", "At a charge of +1 the defect can capture a hole from the valence-band top, which frees 3.74 eV. The energy that the atoms then give to phonons is too sensitive to the small forces that were left on the initial structure, so it isn't given, and nor is what follows from it. Any error in HSE06's gap passes into these energies. The hole is taken from its band's edge, though by this method it first traps itself in this crystal, by 0.48 eV, which would lower the zero-phonon line by as much.", "No run was made at a negative charge, since the search stops where PBEsol shows no level of the defect's own for more electrons, so such a state isn't ruled out.", "By this method an electron also traps itself in the perfect crystal, by 0.17 eV, so no more than the rest of its depth binds it to the defect.", "O₂ is taken as no richer than at 1000 K and 1 bar, and all else is at 0 K. With the Fermi level less than 2.69 eV above the valence-band top its energy is below zero, so it would form until it had pushed the Fermi level back.", "The charge +1 is stable by only 0.02 eV, which is within this method's error, so it may not be stable at all. In such a compound of Nb, HSE06's gap may be too wide as well as too narrow, and the levels' depths err with it. The edges' error also passes into the formation energies of charged states, and of those with a shallow or localised carrier."]}, "run_times": {"this_property": ["Our DFT code, r²SCAN single point (15 atoms, 4×4×4 k-mesh): 7 s on 4 vCPUs (AMD EPYC).", "Our DFT code, HSE06 single point with band energies (15 atoms, 36 k-points, bands at 2 k-points): 39 s on 16 vCPUs (AMD EPYC).", "Our DFT code, r²SCAN single point with band energies (15 atoms, 100 k-points, bands at 4 k-points): 12 s on 4 vCPUs (AMD EPYC).", "Our DFT code, r²SCAN DFPT Γ-point phonons, permittivity and Born charges with their ground state (15 atoms, 4×4×4 k-mesh, further k-points of its own for the field's response): 24 s on 16 vCPUs (AMD EPYC).", "pydefect, finite-size charge corrections, 13 runs: 3 to 5 s each on 4 vCPUs, summing to 44 s.", "Our DFT code, r²SCAN single point, 5 runs (1 k-point): from 35 s (89 atoms, charged cell) to 92 s (90 atoms) on 4 vCPUs (Intel Xeon), summing to 4.9 min.", "Our DFT code, r²SCAN single point with band energies (15 atoms, 100 k-points, bands at 16 k-points): 11 s on 4 vCPUs (Intel Xeon).", "Its runs, timed or not, include those on the perfect crystal, and any on an element, but not those behind its hull of competing phases."]}}